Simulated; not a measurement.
{"formula": "Co2HfSn", "space_group": "Fm-3m", "property": "magnetocrystalline anisotropy and orbital moments", "method": {"name": "r²SCAN with spin–orbit coupling, by second variation with a local stand-in for r²SCAN's exchange–correlation kernel in the spins' response", "program": "dft", "known_error": "We haven't tested its orbital moments against measurements."}, "notes": ["Orbital moments are means over a site's atoms, within atomic spheres, in second variation, and positive where parallel to the atom's spin.", "The finest k-mesh has 729 points, with 46 empty bands and a smearing of 0.1 eV.", "The remaining notes are on the crystal's structure and ground state.", "r²SCAN can give a metal moments that are too large, or that the real one lacks, and can choose the wrong order."], "structure": {"cell": {"a": 6.221}, "sites": [["Co", "8c", 0.25, 0.25, 0.25], ["Hf", "4a", 0, 0, 0], ["Sn", "4b", 0.5, 0.5, 0.5]], "relaxed_in": "r²SCAN", "starting_structure": "a measured one from the Crystallography Open Database"}, "values": {"anisotropy_constant_MJ_per_m3": null, "spin_magnetisation_T": 0.39, "orbital_moments_μB": {"spins along a": {"Co": 0.052, "Hf": -0.008}}}, "measured": ["Measured: saturation moment per atom 0.3875 μB.", "Measured: saturation moment per atom 0.388 μB (at 4.2 or 5 K)."], "ground_state": {"method": "r²SCAN", "program": "dft", "energy_above_hull_meV_per_atom": 0, "magnetic_order": "ferromagnetic"}, "notes_on_the_results": {"notes": ["Spin–orbit coupling is added to the collinear state by second variation. In r²SCAN the spin moments within atomic spheres are Co 1.23, Hf −0.15 μB.", "The crystal and its order are cubic, so to second order in the coupling no direction is favoured. The fourth-order constant that is left isn't calculated. In a metal it is usually some hundredths of a MJ/m³, but can be much more where an atom has a large orbital moment."]}, "run_times": {"this_property": ["r²SCAN single point with force-theorem magnetic anisotropy (4 atoms, 9×9×9 k-mesh, spin-polarised): 23 s on 4 vCPUs (Intel Xeon)."]}}